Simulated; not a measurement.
{"formula": "ScNiRhAu", "space_group": "Pmmm", "property": "Bader charges", "method": {"name": "r²SCAN, with Bader's analysis of the density", "program": "our DFT code", "known_error": "In our tests on over 100 crystals, our DFT code's and VASP's mean charges of an element differed by 0.01 e in the median, and by about 0.3 e at most, in perchlorates, where our DFT code's match a calculation with all the electrons."}, "notes": ["A Bader charge is not an oxidation state: in a salt it's usually smaller, and in an alloy it also counts how the atoms share the space.", "Our own script averages the atoms' charges, and gives any maximum of the density on a bond between two like atoms of a non-metal or metalloid to those atoms.", "Electrons between the atoms, as in an electride, count as an atom's unless the density has a maximum there.", "The values leave out spin–orbit coupling.", "The remaining notes are on the crystal's structure and ground state.", "r²SCAN can give a metal moments that are too large, or that the real one lacks, and can choose the wrong order."], "structure": {"cell": {"a": 3.779, "b": 3.829, "c": 4.12}, "sites": [["Sc", "1a", 0, 0, 0], ["Ni", "1d", 0.5, 0, 0.5], ["Rh", "1f", 0.5, 0.5, 0], ["Au", "1g", 0, 0.5, 0.5]], "relaxed_in": "r²SCAN", "starting_structure": "a calculated one from the Alexandria database"}, "values": {"mean_charges_e": {"Sc": 1.62, "Ni": -0.09, "Rh": -0.65, "Au": -0.87}, "mean_basin_volumes_Å3": {"Sc": 9.5, "Ni": 12.8, "Rh": 17.6, "Au": 19.6}}, "ground_state": {"method": "r²SCAN", "program": "our DFT code", "energy_above_hull_meV_per_atom": 23, "magnetic_order": "ferromagnetic"}, "repeats": [{"of": "Bader's analysis", "report": ["The program critic2 divided VASP's r²SCAN density of our DFT code's structure among the atoms by Bader's method.", "Bader charges, in e, as each element's mean: Sc +1.60, Ni −0.09, Rh −0.64 and Au −0.86."]}], "run_times": {"this_property": ["Our DFT code, r²SCAN single point with Bader charges (4 atoms, 4,050 k-points, spin-polarised): 45 s on 16 vCPUs (AMD EPYC)."]}}